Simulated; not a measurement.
{"material": "amorphous SiO₂/largely crystalline HfO₂ with an oxide layer of 75% Ti and 25% Pr", "family": "dipole layers between amorphous silica and largely crystalline hafnia", "design": {"dopant": "Ti", "codopant": "Pr", "share": 25}, "added_cations_1e14_per_cm2": {"Pr": 1.81, "Ti": 5.44}, "method": "Learned potentials made this structure. NEP89 quenched the two films, and PET-MAD relaxed them, and then, with every mass set to 25 u, melted the middle of the stack at 5000 K, held it at 3200 K for 4.5 ps, cooled it to 1400 K in 9 ps and then to 100 K, and relaxed it. r²SCAN in our DFT code at 500 eV (PAW, Γ point, dipole correction) then relaxed it for up to 12 steps, towards 0.12 eV/Å. Atoms tagged 0 stayed where the potentials put them, and those tagged 2 moved as one body. The undoped stacks' and crystalline oxides' values were calculated beforehand in our DFT code, with the same PAW files. A threshold shift is the vacuum step of a blank, which is the same stack with a layer of HfO₂, less this stack's. The learned potential is poor for open 4f shells, so it melted La in place of Pr, and only the DFT relaxation tells the two apart. There Pr is trivalent, with its 4f electrons held in the core, so their levels are left out of the gap.", "check_against_measurements": "This method missed its check: for six elements, differences between mean shifts were 0.32 V off, where 0.25 was allowed and predicting no change gives 0.44. That supports a large change's direction, and not its size. The other quantities are unchecked. No measured shift was compared for Pr. Measured with Ti alone, in other stacks: about +0.25 V for 1 nm of its oxide (Maeng et al., Applied Physics Letters 96, 082905, 2010).", "limits": "There is no silicon channel, gate metal or fixed charge, and the layer was put at the interface by hand. The potentials have no explicit long-range electrostatics. PET-MAD's energies favour large dipoles more than r²SCAN's do, so it probably exaggerates differences between layers. The slab's free faces can set its gap. The melt's height is fixed by an assumed volume for each oxide, which the added thickness mostly repeats.", "note": "This is one small glass. Its step scatters from glass to glass by 0.6 to 1.2 V, depending on the layer, so only the mean of many is a prediction. A state's shares are as our DFT code divides it among the atoms, and another division would give other shares.", "caution": "Some of these results are doubtful; see the notes after them.", "zero_of_the_shifts": "The blank only adds HfO₂ to HfO₂, which should shift nothing, yet its vacuum step lies 0.26 ± 0.05 V from that of the stack with no layer, for an unknown cause. So the zero of these shifts is unsure by about that much, and those from the blank were mostly more negative than the measured ones. This layer's mean shift is negative from the blank and positive from the stack with no layer, so the calculation doesn't show which way it moves a threshold.", "threshold_shift_of_all_cells_V": {"mean": -0.144, "standard_error": 0.068, "cells": 127, "mean_from_the_stack_with_no_layer": 0.122}, "r2SCAN": {"vacuum_step_hafnia_less_silica_eV": -1.288, "slab_gap_eV": 3.168, "highest_filled_state_shares": {"O": 0.95, "Si": 0.0, "Hf": 0.05, "Ti": 0.0, "Pr": 0.0}, "lowest_empty_state_shares": {"O": 0.21, "Si": 0.0, "Hf": 0.02, "Ti": 0.77, "Pr": 0.0}, "threshold_shift_V": -0.57, "largest_force_left_eV_per_angstrom": 0.096, "dopants": {"Pr": {"effective_coordination_number": 4.95, "oxygen_bond_angstrom": 2.372, "share_of_its_oxygens_on_Si": 0.6, "share_of_its_oxygens_on_Hf": 0.4}, "Ti": {"effective_coordination_number": 4.62, "oxygen_bond_angstrom": 1.891, "share_of_its_oxygens_on_Si": 0.44, "share_of_its_oxygens_on_Hf": 0.44}}, "Si_O_Si_bridges": 41, "oxygens_on_one_Si": 14, "O_O_bonds": 0}, "structure_from_the_learned_potentials": {"cell_angstrom": [10.5, 10.5, 29.0], "elements": "O O Si O Si O O O O O Si Si O O O O O O O Si O O Si O O O O O Si O O O O Si O Si O Si O O Si O O O Si O O O Si O Si Si Si Si Si O O O O O O O O O Si Si Si Si O Si O Si Hf O O O Hf Hf O O O O O O Hf Hf O O O O O O O O O O O O O O O Hf Hf O O Hf Hf O O Hf Hf O O O Hf O O Hf Hf Hf O Hf O O O O O Hf O O Hf Hf O Hf O O O O Hf Hf O O Hf Hf Ti O O O Ti O Ti O Ti O Ti O O O O O O Ti O Pr O O Pr", "tags": "00010011011110000011101100110101000001010110010010111111110011111000000011221221212122212111122122222211211112222122112211212112221121111212111211111111111111111111111", "positions_angstrom": [[3.497, 2.172, 6.232], [4.709, 10.22, 8.559], [0.591, 2.062, 8.594], [7.368, 2.499, 9.464], [2.102, 1.363, 6.242], [1.678, 7.81, 5.134], [0.77, 2.142, 10.184], [4.001, 6.04, 10.578], [9.574, 1.588, 8.25], [8.574, 0.445, 10.436], [7.856, 5.856, 9.109], [10.113, 5.463, 12.166], [4.839, 8.496, 10.516], [1.025, 2.388, 5.577], [9.637, 4.157, 6.325], [4.038, 8.484, 5.786], [7.383, 0.137, 8.201], [5.687, 0.768, 6.392], [8.056, 2.557, 20.024], [4.989, 5.508, 11.74], [10.351, 6.446, 10.883], [10.448, 8.305, 8.867], [4.598, 1.005, 9.54], [8.214, 4.775, 10.243], [1.365, 6.654, 7.515], [8.922, 6.267, 7.946], [8.055, 7.327, 9.929], [2.331, 7.864, 9.784], [2.509, 8.99, 5.892], [8.04, 10.135, 12.938], [2.26, 10.498, 5.367], [3.323, 1.177, 10.589], [4.19, 7.248, 8.163], [8.236, 1.189, 9.069], [9.948, 6.637, 5.599], [6.011, 10.142, 7.533], [7.526, 5.428, 5.905], [3.905, 7.453, 9.77], [5.747, 3.474, 6.307], [6.083, 1.737, 14.538], [4.978, 2.168, 6.846], [7.194, 7.166, 14.79], [10.133, 3.868, 11.786], [4.911, 2.234, 8.49], [9.001, 5.64, 6.454], [8.111, 7.756, 20.072], [5.216, 6.1, 6.267], [1.629, 1.094, 7.79], [0.444, 2.462, 11.738], [0.963, 3.523, 7.954], [4.586, 1.144, 14.788], [9.664, 7.79, 10.239], [7.196, 3.572, 10.671], [4.32, 1.307, 11.922], [8.053, 5.86, 14.331], [5.953, 6.606, 12.422], [4.416, 2.761, 12.562], [1.75, 2.798, 12.661], [6.573, 4.87, 8.36], [2.074, 9.091, 7.445], [5.013, 8.268, 14.352], [5.592, 0.872, 10.916], [10.245, 1.092, 12.319], [5.778, 4.301, 10.983], [9.172, 10.425, 11.845], [6.244, 4.941, 6.753], [4.938, 7.596, 6.795], [1.471, 7.997, 8.44], [6.199, 8.6, 7.067], [1.042, 6.544, 5.916], [1.518, 5.007, 5.632], [0.704, 3.779, 6.352], [9.9, 8.938, 19.728], [4.518, 2.469, 19.956], [6.349, 6.449, 22.051], [9.849, 3.926, 21.861], [6.259, 3.664, 19.705], [8.099, 5.333, 22.343], [8.095, 9.213, 23.797], [8.087, 10.3, 20.179], [6.349, 3.924, 21.859], [6.409, 5.138, 18.288], [2.849, 6.448, 22.052], [9.95, 10.463, 18.378], [4.598, 5.334, 22.343], [1.097, 0.086, 22.329], [8.102, 6.774, 23.863], [6.283, 2.226, 18.195], [9.848, 1.205, 22.043], [1.107, 1.368, 16.483], [2.236, 4.495, 17.842], [1.034, 2.47, 19.687], [4.463, 5.029, 19.89], [4.596, 9.214, 23.8], [4.599, 6.773, 23.866], [1.155, 5.028, 20.172], [6.346, 9.177, 21.847], [4.597, 3.96, 23.812], [9.849, 6.451, 22.041], [4.597, 1.518, 23.857], [9.849, 9.18, 21.845], [6.35, 7.923, 23.433], [9.71, 1.921, 16.1], [4.669, 10.265, 20.177], [2.849, 9.174, 21.846], [8.16, 6.344, 18.624], [9.799, 3.679, 19.725], [0.398, 3.684, 16.025], [8.818, 2.702, 14.507], [1.098, 5.334, 22.342], [9.849, 7.921, 23.428], [1.099, 3.96, 23.814], [1.098, 1.517, 23.86], [9.753, 7.601, 18.164], [2.849, 7.923, 23.434], [2.848, 1.2, 22.041], [4.818, 7.693, 19.843], [4.639, 0.976, 18.484], [9.849, 2.667, 23.441], [6.348, 2.666, 23.439], [8.227, 0.594, 16.471], [1.294, 0.831, 18.516], [8.097, 3.96, 23.815], [8.097, 5.069, 20.23], [2.847, 3.924, 21.858], [3.058, 7.038, 18.36], [1.128, 7.773, 19.836], [4.597, 0.084, 22.327], [1.094, 6.772, 23.863], [6.348, 1.201, 22.045], [8.009, 1.083, 18.554], [2.818, 3.684, 19.664], [8.098, 1.518, 23.861], [2.972, 8.672, 19.755], [1.157, 10.228, 20.246], [2.922, 10.093, 18.318], [9.801, 5.106, 18.324], [1.097, 9.212, 23.799], [1.044, 6.32, 18.353], [8.098, 0.087, 22.328], [3.008, 2.186, 17.972], [6.529, 7.636, 17.972], [6.423, 8.894, 19.778], [2.848, 2.666, 23.437], [4.906, 6.434, 18.247], [8.673, 5.876, 12.83], [4.849, 6.317, 16.307], [4.29, 0.352, 13.279], [0.578, 5.416, 15.188], [9.38, 2.528, 17.936], [3.078, 3.639, 13.562], [6.356, 10.206, 18.22], [2.141, 3.188, 16.457], [1.096, 6.601, 16.339], [7.233, 2.955, 13.831], [9.755, 8.949, 11.375], [2.459, 4.501, 15.097], [3.453, 2.314, 15.001], [9.225, 5.626, 15.382], [4.132, 5.208, 13.151], [7.555, 2.837, 12.062], [5.3, 6.548, 14.546], [0.72, 5.685, 13.336], [6.147, 8.912, 12.228], [6.836, 4.722, 14.354], [4.722, 0.274, 16.134], [6.682, 9.329, 16.039]]}, "structure_after_r2SCAN": {"cell_angstrom": [10.5, 10.5, 29.0], "elements": "O O Si O Si O O O O O Si Si O O O O O O O Si O O Si O O O O O Si O O O O Si O Si O Si O O Si O O O Si O O O Si O Si Si Si Si Si O O O O O O O O O Si Si Si Si O Si O Si Hf O O O Hf Hf O O O O O O Hf Hf O O O O O O O O O O O O O O O Hf Hf O O Hf Hf O O Hf Hf O O O Hf O O Hf Hf Hf O Hf O O O O O Hf O O Hf Hf O Hf O O O O Hf Hf O O Hf Hf Ti O O O Ti O Ti O Ti O Ti O O O O O O Ti O Pr O O Pr", "tags": "00010011011110000011101100110101000001010110010010111111110011111000000011221221212122212111122122222211211112222122112211212112221121111212111211111111111111111111111", "positions_angstrom": [[3.497, 2.172, 6.232], [4.709, 10.22, 8.559], [0.591, 2.062, 8.594], [7.372, 2.499, 9.379], [2.102, 1.363, 6.242], [1.678, 7.81, 5.134], [0.876, 2.001, 10.159], [4.014, 5.983, 10.506], [9.574, 1.588, 8.25], [8.624, 0.45, 10.431], [7.865, 5.832, 9.105], [10.294, 5.354, 12.057], [4.837, 8.462, 10.497], [1.025, 2.388, 5.577], [9.637, 4.157, 6.325], [4.038, 8.484, 5.786], [7.383, 0.137, 8.201], [5.687, 0.768, 6.392], [8.432, 1.986, 19.742], [5.046, 5.39, 11.591], [10.435, 6.394, 10.805], [10.448, 8.305, 8.867], [4.652, 0.995, 9.524], [8.244, 4.745, 10.223], [1.365, 6.654, 7.515], [8.922, 6.267, 7.946], [8.075, 7.292, 9.953], [2.332, 7.857, 9.784], [2.509, 8.99, 5.892], [8.072, 10.086, 12.917], [2.26, 10.498, 5.367], [3.446, 1.103, 10.646], [4.19, 7.248, 8.163], [8.236, 1.189, 9.069], [9.948, 6.637, 5.599], [6.011, 10.142, 7.533], [7.526, 5.428, 5.905], [3.898, 7.431, 9.759], [5.747, 3.474, 6.307], [6.3, 1.54, 14.53], [4.978, 2.168, 6.846], [7.436, 6.968, 14.611], [10.297, 3.768, 11.663], [4.911, 2.234, 8.49], [9.001, 5.64, 6.454], [8.477, 7.183, 19.773], [5.216, 6.1, 6.267], [1.629, 1.094, 7.79], [0.566, 2.342, 11.7], [0.963, 3.523, 7.954], [4.842, 0.866, 14.689], [9.697, 7.743, 10.227], [7.237, 3.522, 10.616], [4.548, 1.133, 11.888], [8.282, 5.632, 14.264], [6.115, 6.403, 12.238], [4.7, 2.564, 12.564], [1.906, 2.627, 12.589], [6.573, 4.87, 8.36], [2.074, 9.091, 7.445], [5.261, 8.046, 14.183], [5.752, 0.778, 10.804], [10.332, 0.999, 12.314], [5.766, 4.153, 10.842], [9.204, 10.382, 11.826], [6.244, 4.941, 6.753], [4.938, 7.596, 6.795], [1.471, 7.997, 8.44], [6.199, 8.6, 7.067], [1.042, 6.544, 5.916], [1.518, 5.007, 5.632], [0.704, 3.779, 6.352], [10.259, 8.405, 19.428], [4.892, 1.923, 19.675], [6.727, 5.842, 21.743], [10.227, 3.318, 21.554], [6.638, 3.131, 19.388], [8.477, 4.726, 22.036], [8.473, 8.605, 23.489], [8.462, 9.729, 19.873], [6.727, 3.317, 21.552], [6.755, 4.635, 17.982], [3.227, 5.841, 21.745], [10.297, 9.949, 18.087], [4.976, 4.727, 22.035], [1.475, -0.521, 22.021], [8.48, 6.166, 23.556], [6.653, 1.722, 17.898], [10.226, 0.598, 21.735], [1.393, 0.96, 16.206], [2.561, 4.004, 17.602], [1.378, 1.919, 19.384], [4.825, 4.476, 19.597], [4.974, 8.606, 23.493], [4.977, 6.166, 23.559], [1.525, 4.464, 19.897], [6.724, 8.569, 21.54], [4.975, 3.352, 23.505], [10.227, 5.844, 21.734], [4.975, 0.91, 23.55], [10.227, 8.572, 21.538], [6.728, 7.316, 23.126], [10.0, 1.528, 15.777], [5.028, 9.687, 19.87], [3.227, 8.567, 21.539], [8.533, 5.816, 18.292], [10.161, 3.14, 19.424], [0.67, 3.28, 15.707], [8.981, 2.535, 14.373], [1.476, 4.726, 22.034], [10.227, 7.314, 23.121], [1.477, 3.353, 23.506], [1.476, 0.91, 23.552], [10.13, 7.089, 17.888], [3.227, 7.315, 23.126], [3.226, 0.593, 21.734], [5.201, 7.137, 19.556], [4.988, 0.467, 18.205], [10.227, 2.06, 23.134], [6.726, 2.059, 23.132], [8.593, 0.143, 16.155], [1.649, 0.3, 18.196], [8.475, 3.352, 23.508], [8.452, 4.496, 19.893], [3.225, 3.317, 21.55], [3.415, 6.528, 18.102], [1.49, 7.233, 19.594], [4.975, -0.523, 22.02], [1.472, 6.165, 23.556], [6.726, 0.594, 21.738], [8.387, 0.561, 18.267], [3.18, 3.123, 19.39], [8.476, 0.91, 23.554], [3.332, 8.153, 19.455], [1.542, 9.676, 19.925], [3.275, 9.568, 18.01], [10.194, 4.591, 18.045], [1.475, 8.605, 23.492], [1.41, 5.815, 18.128], [8.476, -0.52, 22.02], [3.341, 1.681, 17.703], [6.911, 7.146, 17.664], [6.808, 8.346, 19.467], [3.226, 2.059, 23.13], [5.266, 5.937, 18.008], [8.878, 5.714, 12.769], [5.136, 5.95, 16.059], [4.579, 0.102, 13.178], [0.811, 5.08, 15.01], [9.71, 2.049, 17.63], [3.29, 3.431, 13.44], [6.728, 9.719, 17.951], [2.403, 2.746, 16.231], [1.442, 6.222, 16.121], [7.382, 2.774, 13.75], [9.762, 8.892, 11.372], [2.722, 4.201, 14.969], [3.666, 1.991, 14.855], [9.431, 5.36, 15.336], [4.249, 5.055, 13.013], [7.664, 2.769, 11.964], [5.518, 6.301, 14.346], [0.94, 5.53, 13.198], [6.314, 8.699, 12.102], [7.018, 4.552, 14.248], [4.992, -0.084, 15.972], [6.985, 8.991, 15.764]]}, "notes_on_the_results": {"known_limit": "Where our DFT code holds a lanthanide's 4f shell in the core, it uses pslibrary's PAW files with an added f projector. That projector was set by agreement with VASP, so a repeat in VASP isn't wholly independent. "}, "run_times": ["melt and quench of 2 cells with the learned potential PET-MAD, 64 runs (167 atoms): 2,218 to 6,392 s each on 4 vCPUs (AMD EPYC, Intel Xeon).", "r²SCAN relaxation in our DFT code, 128 runs (167 atoms): 130 to 1,013 s each on 16 vCPUs (AMD EPYC, Intel Xeon).", "HSE06 single point in our DFT code, 4 runs (167 atoms): 500 to 757 s each on 16 vCPUs (AMD EPYC)."]}